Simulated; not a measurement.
{"formula": "K2ReBr4Cl2", "space_group": "C2/m", "property": "relaxed structure and formation energy", "method": {"name": "r²SCAN+rVV10", "program": "dft"}, "notes": ["The values with spin–orbit coupling rest on a further run, with no atom moved and the spins started along c. All the others leave it out.", "The hull is built from a list of measured and predicted phases of these elements, in the same method. Most of those were relaxed by a learned potential and then loosely by DFT, which in a few left the potential's cell as it was.", "In our tests the cohesive energies of 22 transition metals missed by 0.4 eV per atom on average, and a compound carries its elements' errors in proportion.", "The formation energy is relative to bcc K, hcp Re, solid Br₂ and Cl₂ molecules.", "Our list of phases has no other structure of this formula, so none was compared.", "Its gap is called direct or indirect in the zone of the magnetic cell, which is twice as large as the crystal's primitive cell and folds its bands.", "Without a U, the gap in r²SCAN+rVV10 of a compound with moments on an open d shell can be several times too narrow.", "With spin–orbit coupling a gap in r²SCAN+rVV10 is usually too narrow, so it needn't be nearer the real one than the gap without.", "The magnetic orders were compared without spin–orbit coupling, which is strong on Re, and can change which is lowest.", "r²SCAN+rVV10 can choose the wrong magnetic order, or give one to a crystal that really has none."], "values": {"formation_energy_eV_per_atom": -1.329, "energy_above_hull_meV_per_atom": 1, "cohesive_energy_eV_per_atom": 3.37, "band_gap_eV": 1.66, "gap_is_direct": false, "least_direct_gap_eV": 1.78, "density_g_per_cm3": 4.22, "volume_Å3_per_atom": 28.66, "magnetic_order": "antiferromagnetic", "kind_of_order_is_decided_in_this_method": true, "net_moment_μB_per_formula_unit": 0.0, "formation_energy_with_spin_orbit_eV_per_atom": -1.32, "band_gap_with_spin_orbit_eV": 1.5, "dimensions_of_bonding": 3, "is_polar": false, "nearest_neighbours_Å": {"Re–Cl": 2.36, "Re–Br": 2.52, "K–Cl": 3.17}, "neighbours": {"K": "3 Cl (1 at 3.17 and 2 at 3.62 Å) and 8 Br at 3.44 to 3.67 Å [1 more Cl at 4.22 Å]", "Re": "2 Cl at 2.36 Å and 4 Br at 2.52 Å [ReCl₂Br₄ octahedron]", "Br": "1 Re at 2.52 Å and 4 K at 3.44 to 3.67 Å", "Cl": "1 Re at 2.36 Å and 3 K (1 at 3.17 and 2 at 3.62 Å)"}, "lowest_mixture_of_other_formulas": [{"formula": "K2ReBr6", "space_group": "C2/m", "share_of_atoms": 0.667, "formation_energy_eV_per_atom": -1.178, "structure_is_from": "OQMD"}, {"formula": "K2ReCl6", "space_group": "Fm-3m", "share_of_atoms": 0.333, "formation_energy_eV_per_atom": -1.634, "structure_is_from": "the Materials Project"}], "energy_above_that_mixture_meV_per_atom": 1}, "structure": {"cell": {"a": 12.206, "b": 7.235, "c": 7.389, "beta": 127.74}, "sites": [["K", "4i", 0.2482, 0, 0.7704], ["Re", "2a", 0, 0, 0], ["Br", "8j", 0.0288, 0.2448, 0.2688], ["Cl", "4i", 0.241, 0, 0.1922]], "relaxed_in": "r²SCAN+rVV10", "before_relaxation": {"source": "a calculated one from the Alexandria database", "space_group": "C2/m", "cell": {"a": 12.685, "b": 7.454, "c": 7.565, "beta": 126.57}, "sites": [["K", "4i", 0.2491, 0, 0.7639], ["Re", "2a", 0, 0, 0], ["Br", "8j", 0.0307, 0.2401, 0.2654], ["Cl", "4i", 0.2293, 0, 0.1727]]}}, "notes_on_the_results": {"notes": ["DFT reaches this structure both by itself and after a learned potential has taken the relaxation's first steps. No distortion of lower symmetry was looked for, except any that an order of spins or orbitals brings, so the crystal may be unstable against one."], "on_the_method": {"known_error": "On compounds with a large volume per atom in our tests, it missed measured formation enthalpies by 0.06 eV per atom and volumes by 1.7% on average. Its competing phases and elements may have used any of our builds. Put on one zero, their energies agreed within 0.13 meV per atom in nine of ten, but about one magnetic run in fifty ended in another state."}}, "run_times": {"relaxation_and_ground_state": ["The learned potential PET-MAD, first guess at the structure, which DFT may not use (9 atoms): 14 s on 4 vCPUs (AMD EPYC).", "r²SCAN+rVV10 single point, 7 runs (9 atoms): from 4 s (45 k-points, light settings) to 14 s (48 k-points, spin-polarised, light settings) on 4 vCPUs, summing to 69 s.", "r²SCAN+rVV10 single point, 8 runs (spin-polarised): from 6 s (18 atoms, 24 k-points, light settings) to 20 s (18 atoms, 72 k-points) on 16 vCPUs (Intel Xeon), summing to 92 s.", "r²SCAN+rVV10 relaxation, 2 runs (9 atoms, spin-polarised, 5 steps): 10 s (45 k-points) and 13 s (24 k-points) on 16 vCPUs (Intel Xeon).", "r²SCAN+rVV10 single point with band energies, 3 runs (18 atoms, spin-polarised): from 10 s (12 k-points, bands at 10 k-points) to 46 s (72 k-points, bands at 89 k-points) on 16 vCPUs (Intel Xeon), summing to 86 s.", "r²SCAN+rVV10+SOC single point with band energies, 2 runs (18 atoms, 12 k-points): 47 s (with a search for the band edges over many further k-points) and 54 s (bands at 10 k-points) on 16 vCPUs (Intel Xeon).", "Together these used 86 vCPU-minutes."]}}